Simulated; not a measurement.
{"series": "cyclo[C(CC)CHCHCHCHCH]* → cyclo[C(CC)CCHCHCHCH]* + H*, on the clean faces of conductors", "what_changes": "the face", "about": "These values are gathered from the members' own records, and the series may have further members that aren't given here. A pair of members is compared in the methods that have both. The methods disagree on it if two put it in opposite orders, each by more than any stated margin, and it's otherwise too close to tell if one is within that margin. Signs are counted likewise. A percentage is null where the mean size is within the margin. Agreement between methods doesn't show that they're right.", "quantities": [{"quantity": "the reaction's energy, in eV", "methods_and_checks": ["Plane-wave PAW DFT. rev-vdW-DF2 made the structures and vibrations, from starts that learned potentials proposed, and r²SCAN+rVV10, optB88-vdW and RPBE are single points on those structures. optB88-vdW is close kin to rev-vdW-DF2, so their agreement shows little, and RPBE has no dispersion, so it binds large fragments too weakly. A star marks what is adsorbed. Each fragment is alone in its cell on a clean face, where a film that grows is crowded and rough. Energies are electronic, with no zero-point energy unless they say so. Against 9 binding energies of H, O and small molecules on Ru, Rh and Ir, derived from measurements, the mean absolute error was 0.33 eV (29% of the mean size) in rev-vdW-DF2, 0.49 (43%) in r²SCAN+rVV10, 0.33 (29%) in optB88-vdW and 0.29 (25%) in RPBE. In rev-vdW-DF2, all of them were too strong. RPBE's error is mostly that of NH₃ and two alkanes, which it binds too weakly or not at all. In rev-vdW-DF2, 7 differences between them of over 0.2 eV (0.61 on average) were 25% off, and 100% had the right sign. So rev-vdW-DF2 missed our pass mark (0.2 eV and 25%, with differences under 50% off and 85% right in sign). Trends between faces are barely tested. No measured case had a halogen, a precursor or a large ligand, or was on Mo or a compound."], "members": [{"member": "Mo(111)", "rev-vdW-DF2": -0.25, "r²SCAN+rVV10": -0.38, "optB88-vdW": -0.25, "RPBE": -0.27}, {"member": "Ru(10-15)", "rev-vdW-DF2": 0.04, "r²SCAN+rVV10": -0.02, "optB88-vdW": 0.05, "RPBE": 0.12}], "agreement": {"margin": 0.05, "all methods but RPBE": {"on_each_member's_sign": {"agree": 1, "disagree": 0, "too_close_to_tell": 1}, "on_each_pair's_order": {"agree": 1, "disagree": 0}}, "all methods": {"on_each_member's_sign": {"agree": 1, "disagree": 0, "too_close_to_tell": 1}, "on_each_pair's_order": {"agree": 1, "disagree": 0}}, "r²SCAN+rVV10 against rev-vdW-DF2": {"on_each_member's_sign": {"agree": 1, "disagree": 0, "too_close_to_tell": 1}, "on_each_pair's_order": {"agree": 1, "disagree": 0}, "mean_difference": -0.095, "mean_absolute_difference_as_percent_of_the_mean_size": 65.5, "mean_absolute_difference_in_changes_between_members_as_percent_of_their_mean_size": 24.1}, "optB88-vdW against rev-vdW-DF2": {"on_each_member's_sign": {"agree": 1, "disagree": 0, "too_close_to_tell": 1}, "on_each_pair's_order": {"agree": 1, "disagree": 0}, "mean_difference": 0.005, "mean_absolute_difference_as_percent_of_the_mean_size": 3.4, "mean_absolute_difference_in_changes_between_members_as_percent_of_their_mean_size": 3.4}, "RPBE against rev-vdW-DF2": {"on_each_member's_sign": {"agree": 1, "disagree": 0, "too_close_to_tell": 1}, "on_each_pair's_order": {"agree": 1, "disagree": 0}, "mean_difference": 0.03, "mean_absolute_difference_as_percent_of_the_mean_size": 34.5, "mean_absolute_difference_in_changes_between_members_as_percent_of_their_mean_size": 34.5}}}, {"quantity": "the barrier, as the rise from the reactants to the highest of them, the top and the products, in eV", "methods_and_checks": ["Plane-wave PAW DFT. rev-vdW-DF2 made the structures and vibrations, from starts that learned potentials proposed, and r²SCAN+rVV10, optB88-vdW and RPBE are single points on those structures. optB88-vdW is close kin to rev-vdW-DF2, so their agreement shows little, and RPBE has no dispersion, so it binds large fragments too weakly. A star marks what is adsorbed. Each fragment is alone in its cell on a clean face, where a film that grows is crowded and rough. Energies are electronic, with no zero-point energy unless they say so. Against 15 barriers of small molecules on Ru, Rh, Ir and NiAl, derived from measurements (three are those of functionals that match molecular beams, one of them RPBE), the mean absolute error was 0.41 eV (46% of the mean size) in rev-vdW-DF2, 0.50 (55%) in r²SCAN+rVV10, 0.35 (39%) in optB88-vdW and 0.16 (18%) in RPBE. On average rev-vdW-DF2 put the 7 from the gas 0.56 eV (77%) too low, the 5 splittings on the surface 0.29 eV (31%) too low and the 3 recombinations 0.28 eV (22%) too high. In rev-vdW-DF2, 29 differences between them of over 0.2 eV (0.87 on average) were 58% off, and 86% had the right sign. So rev-vdW-DF2 missed our pass mark (0.2 eV and 25%, with differences under 50% off and 85% right in sign). RPBE met it. Trends between faces are barely tested. No measured case had a halogen, a precursor or a large ligand, or was on Mo or a silicide."], "members": [{"member": "Mo(111)", "note": "The minimum just after the top lies 0.23 eV below the products apart, so the way back from there is that much higher.", "rev-vdW-DF2": 0.7, "r²SCAN+rVV10": 0.69, "optB88-vdW": 0.72, "RPBE": 0.74}, {"member": "Ru(10-15)", "rev-vdW-DF2": 0.72, "r²SCAN+rVV10": 0.71, "optB88-vdW": 0.76, "RPBE": 0.82}], "agreement": {"margin": 0.05, "all methods but RPBE": {"on_each_member's_sign": {"agree": 2, "disagree": 0}, "on_each_pair's_order": {"agree": 0, "disagree": 0, "too_close_to_tell": 1}}, "all methods": {"on_each_member's_sign": {"agree": 2, "disagree": 0}, "on_each_pair's_order": {"agree": 0, "disagree": 0, "too_close_to_tell": 1}}, "r²SCAN+rVV10 against rev-vdW-DF2": {"on_each_member's_sign": {"agree": 2, "disagree": 0}, "on_each_pair's_order": {"agree": 0, "disagree": 0, "too_close_to_tell": 1}, "mean_difference": -0.01, "mean_absolute_difference_as_percent_of_the_mean_size": 1.4, "mean_absolute_difference_in_changes_between_members_as_percent_of_their_mean_size": null}, "optB88-vdW against rev-vdW-DF2": {"on_each_member's_sign": {"agree": 2, "disagree": 0}, "on_each_pair's_order": {"agree": 0, "disagree": 0, "too_close_to_tell": 1}, "mean_difference": 0.03, "mean_absolute_difference_as_percent_of_the_mean_size": 4.2, "mean_absolute_difference_in_changes_between_members_as_percent_of_their_mean_size": null}, "RPBE against rev-vdW-DF2": {"on_each_member's_sign": {"agree": 2, "disagree": 0}, "on_each_pair's_order": {"agree": 0, "disagree": 0, "too_close_to_tell": 1}, "mean_difference": 0.07, "mean_absolute_difference_as_percent_of_the_mean_size": 9.9, "mean_absolute_difference_in_changes_between_members_as_percent_of_their_mean_size": null}}}]}